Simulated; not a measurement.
{"formula": "BaCa2MoN4", "space_group": "Pmn2_1", "property": "band gap", "method": {"name": "HSE06, without phonons or spin–orbit coupling, but for the values that name the coupling", "program": "dft", "known_error": "In our tests on 150 semiconductors to which it gave 1 to 4 eV, HSE06 missed the measured gap by 0.3 eV on average, and was up to about 1 eV too narrow in ionic ones."}, "notes": ["Coordinates of k are in the reciprocal axes of the conventional cell."], "values": {"band_gap_eV": 3.53, "gap_type": "direct", "valence_top_at": "zone-boundary point k = (0, 0.5, 0)", "conduction_bottom_at": "zone-boundary point k = (0, 0.5, 0)", "least_direct_gap_eV": 3.53, "band_gap_with_spin_orbit_eV": 3.52}, "structure": {"cell": {"a": 7.934, "b": 6.324, "c": 5.848}, "sites": [["Ba", "2a", 0, 0.1522, 0], ["Ca", "4b", 0.2448, 0.329, 0.489], ["Mo", "2a", 0, 0.8058, 0.4738], ["N", "2a", 0, 0.1014, 0.5115], ["N", "2a", 0, 0.7646, 0.1591], ["N", "4b", 0.1949, 0.6817, 0.5938]], "relaxed_in": "r²SCAN", "starting_structure": "a calculated one from the Alexandria database"}, "ground_state": {"method": "r²SCAN", "program": "dft", "energy_above_hull_meV_per_atom": 58, "band_gap_eV": 2.83, "magnetic_order": "none"}, "notes_on_the_results": {"notes": ["The gap with spin–orbit coupling is HSE06's, less the 0.01 eV that the coupling takes from the gap in r²SCAN on this structure.", "The remaining notes are on the crystal's structure and ground state.", "The crystal lies 58 meV per atom above another structure of this formula, one built by analogy with a form of BaCa₂WN₄, in space group Pbca."]}, "run_times": {"this_property": ["HSE06 single point with band energies (16 atoms, 36 k-points, bands at 6 k-points): 18 s on 16 vCPUs (AMD EPYC).", "r²SCAN+SOC single point with band energies (16 atoms, 36 k-points, with a search for the band edges over many further k-points): 57 s on 16 vCPUs (AMD EPYC).", "Together these used 20 vCPU-minutes.", "Of these, the runs added for a study of the band edges with spin–orbit coupling (methods run: r²SCAN+SOC) used 15 vCPU-minutes.", "A calculation may also rest on runs that weren't added for it."]}}